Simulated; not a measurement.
{"formula": "C8H6S2", "space_group": "P2_1/c", "property": "electric field gradients and quadrupole couplings", "method": {"name": "r²SCAN+rVV10", "program": "dft", "known_error": "In our tests on 74 crystals, 83 quadrupole couplings of various elements lay typically 10% from the measured ones, and within 25% four times in five, though small ones can be far off."}, "notes": ["The gradients are for atoms at rest. Vzz is the tensor's principal value of largest size. A coupling is the size of eQVzz/h, for the isotope's tabulated quadrupole moment Q (Stone, IAEA, INDC(NDS)-0833, 2021). A site's number counts its element's sites in the structure's order.", "Our tests had no ²H. Where water or a CH₃, NH₃ or NH₄ group turns, a measured coupling is an average, and can be far smaller.", "The remaining notes are on the crystal's structure and ground state.", "In a crystal of molecules, the gap in r²SCAN+rVV10 was typically 35 to 45% narrower than by G₀W₀ in our tests."], "structure": {"cell": {"a": 7.493, "b": 5.697, "c": 8.933, "beta": 105.48}, "sites": [["C", "4e", 0.0743, 0.0196, 0.0687], ["C", "4e", 0.1008, 0.2052, 0.1713], ["C", "4e", 0.2627, 0.1823, 0.2955], ["C", "4e", 0.3592, 0.5191, 0.7863], ["H", "4e", 0.0068, 0.147, 0.6574], ["H", "4e", 0.3066, 0.1891, 0.8873], ["H", "4e", 0.4869, 0.5819, 0.8633], ["S", "4e", 0.2527, 0.6817, 0.626]], "relaxed_in": "r²SCAN+rVV10", "starting_structure": "a measured one from the Crystallography Open Database"}, "values": {"sites": {"C1": {"Vzz_1e21_V_per_m2": -1.95, "asymmetry": 0.47}, "C2": {"Vzz_1e21_V_per_m2": 1.89, "asymmetry": 0.2}, "C3": {"Vzz_1e21_V_per_m2": 2.21, "asymmetry": 0.09}, "C4": {"Vzz_1e21_V_per_m2": -2.22, "asymmetry": 0.3}, "H1": {"Vzz_1e21_V_per_m2": 2.87, "asymmetry": 0.07, "isotope": "2H", "quadrupole_coupling_size_MHz": 0.199, "highest_NQR_line_MHz": 0.152}, "H2": {"Vzz_1e21_V_per_m2": 2.91, "asymmetry": 0.06, "isotope": "2H", "quadrupole_coupling_size_MHz": 0.201, "highest_NQR_line_MHz": 0.154}, "H3": {"Vzz_1e21_V_per_m2": 2.97, "asymmetry": 0.08, "isotope": "2H", "quadrupole_coupling_size_MHz": 0.205, "highest_NQR_line_MHz": 0.158}, "S": {"Vzz_1e21_V_per_m2": 16.5, "asymmetry": 0.53, "Vzz_axis": "at 46° to its shortest bond (to C)", "isotope": "33S", "quadrupole_coupling_size_MHz": 27.6, "highest_NQR_line_MHz": 14.4}}}, "ground_state": {"method": "r²SCAN+rVV10", "program": "dft", "energy_above_hull_meV_per_atom": 193, "magnetic_order": "none"}, "notes_on_the_results": {"notes": ["By Löwdin's projections, S's p orbital along the axis of Vzz holds 0.96 electrons, and the two across it 1.50 each on average. These counts move charge from anions to cations, so they compare only between sites with like neighbours, and to about 0.03 electron. In our tests such counts followed large changes of a gradient, but not always those of about 10%."]}, "run_times": {"this_property": ["r²SCAN+rVV10 single point with electric field gradients (32 atoms, 120 k-points): 10 s on 16 vCPUs (AMD EPYC).", "r²SCAN+rVV10 single point (32 atoms, 120 k-points): 13 s on 16 vCPUs (AMD EPYC).", "Together these used 6.1 vCPU-minutes."]}}